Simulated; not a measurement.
{"formula": "PrFe4P12", "space_group": "Im-3", "property": "relaxed structure and ground state", "method": {"name": "LDA", "program": "our DFT code", "in_general": "The crystal is relaxed with density functional theory in our DFT code, a plane-wave PAW code, using LDA, the local density approximation, with spin. DFT starts from a learned potential's guess (PET-MAD or PET-OMat) where that lies near the starting structure, and from the starting structure too where the guess goes far. A few collinear magnetic orders are tried wherever a moment survives, and the relaxation keeps the starting symmetry unless such an order lowers it. All this is at 0 K, for perfectly ordered crystals, without zero-point energy, spin–orbit coupling, a Hubbard U or long-range dispersion forces.", "caveats": ["Holding 4f in the core can leave false steps in formation energy against La and Lu, which keep it in the valence. We haven't measured them in LDA. A frozen 4f shell overstates the lanthanides' contraction. In our r²SCAN tests against measured cells, insulators' volumes were typically 2% too large with Pr or Nd and 1 to 2% too small with Dy to Tm, against 0.5% too large with Y, La or Lu.", "Its PAW files were made for PBE, and in tests two programs' LDA formation energies typically differed by 0.01 eV per atom, and by 0.02 in oxides.", "Our PAW files hold the 4f electrons of Pr in the core, as those of a trivalent ion, so its 4f moments and levels are left out unless a method treats that shell by name."]}, "notes": ["Pr is calculated as trivalent, with its 4f electrons held in the core, so their moment and levels are left out. Its PAW file is pslibrary's, regenerated by Quantum ESPRESSO 7.5's atomic code with an added f projector that was set by agreement with VASP.", "Holding 4f in the core can leave false steps in formation energy against La and Lu, which keep it in the valence. We haven't measured them in LDA. A frozen 4f shell overstates the lanthanides' contraction. In our r²SCAN tests against measured cells, insulators' volumes were typically 2% too large with Pr or Nd and 1 to 2% too small with Dy to Tm, against 0.5% too large with Y, La or Lu."], "values": {"volume_Å3_per_atom": 13.38, "density_g_per_cm3": 5.37, "formation_energy_eV_per_atom": -0.758, "band_gap_eV": 0.0, "magnetic_order_without_4f_moments": "none"}, "structure": {"cell": {"a": 7.69}, "sites": [["Pr", "2a", 0, 0, 0], ["Fe", "8c", 0.25, 0.25, 0.25], ["P", "24g", 0, 0.1536, 0.3525]], "relaxed_in": "LDA", "starting_structure": "a measured one from the Crystallography Open Database", "before_relaxation": {"space_group": "Im-3", "cell": {"a": 7.813}, "sites": [["Pr", "2a", 0, 0, 0], ["Fe", "8c", 0.25, 0.25, 0.25], ["P", "24g", 0, 0.1508, 0.3521]]}}, "measured": ["Measured at an unlisted temperature: a = 7.813 Å (Journal of Alloys and Compounds 323, 516, 2001; COD 1526596). The relaxed volume is 4.7% smaller. In the measured cell, the relaxed fractional coordinates put every atom within 0.03 Å of its measured place."], "notes_on_the_results": {"notes": ["Relaxed PrFe₄P₁₂: space group Im-3, 17 atoms in the primitive cell, 13.38 Å³ per atom, 5.37 g/cm³", "Neighbours: Pr has 12 P at 2.96 Å and 8 Fe at 3.33 Å [distorted PrP₁₂ icosahedron]. Fe has 6 P at 2.21 Å and 2 Pr at 3.33 Å [FeP₆ octahedron, angles 82 to 98°]. P has 2 Fe at 2.21 Å, 2 P at 2.27 and 2.36 Å and 1 Pr at 2.96 Å. The shortest Fe–Fe distance is 3.85 Å.", "Formation energy: −0.758 eV per atom, from double hcp Pr (space group P6_3/mmc), hcp Fe (space group P6_3/mmc; LDA puts this form 160 meV per atom lower than bcc Fe) and black P (space group Cmce; measured enthalpies start from red P or else from white P, which lies higher).", "Magnetism: no moments. No lower state came from starting with parallel or opposed spins. Pr's 4f moment is left out, since its 4f electrons are held in the core.", "Band gap (LDA): none, so it is a metal. The density of states at the Fermi level, averaged over about 0.1 eV, is 0.36 per eV per atom."]}, "run_times": {"this_calculation": ["Our DFT code, LDA single point, 8 runs: from 11 s (17 atoms, 4×4×4 k-mesh, spin-polarised) to 79 s (34 atoms, 54 k-points, spin-polarised, light settings) on 4 vCPUs (Intel Xeon), summing to 6.5 min.", "Our DFT code, LDA single point, 2 runs (spin-polarised, light settings): 12 s (34 atoms, 54 k-points) and 19 s (17 atoms, 5×5×5 k-mesh) on 16 vCPUs.", "Our DFT code, LDA relaxation (17 atoms, 6×6×6 k-mesh, 6 steps): 10 s on 16 vCPUs (AMD EPYC).", "Our DFT code, LDA single point with band energies (17 atoms, 6×6×6 k-mesh, bands at 57 k-points): 45 s on 4 vCPUs (Intel Xeon).", "Together these used 40 vCPU-minutes."]}}